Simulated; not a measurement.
{"material": "Ce(001) on Al-ended Ti₃AlC₂(0001) (312 MAX structure)", "family": "metal films on conducting carbides and nitrides", "design": {"metal": "Ce(001)", "substrate": "Ti3AlC2(0001):Al"}, "method": "The DFT code. r²SCAN+rVV10 with PAW at 450 eV, with spin where the film is Fe, Co, Ni or Cr. A film of four planes (six for Ga, Sb and Bi) is strained to share a cell with the ceramic's slab, usually of up to 140 atoms. PET-MAD picks the best of 16 placings, and DFT relaxes the ceramic's upper half and the film's two nearest planes, with the rest of the film rigid. Each material's crystal and surface energy were calculated once beforehand, and aren't among a design's timed runs.", "check_against_measurements": {"summary": "The work of adhesion was compared with published wetting, mostly read at second hand (Samsonov 1980, Xiao 1996, Nicholas 1998, Frage 2002, and others). Nearly all is of liquid drops, whose works were divided by 0.78, the median ratio of the liquids' measured tensions to the calculated surface energies. Only six pairs on these crystals were scored, too few for a verdict. Changes between Ag, Cu, Co and Ni on TiN were 0.89 J/m² off, against 1.68 for predicting none. The one change of substrate was 2.7 J/m² off, against a single doubtful angle for Co on ZrN, so the least change is supported only for a change of metal. On TiN and TiC, Ag, Cu, Co and Sn came out 0.5 to 1.2 J/m² too high. Pairs that reacted in the laboratory or were disputed were left out, though some are allowed here, such as Co on TiC. The angle was not scored, and the height is unchecked. Those six are all on the rock salt structure. Two that were found later, Cu on Mo₂C and Ag on Ti₂SnC, were missed by 0.1 and 0.2 J/m². The second was calculated to wet fully, so its value is just twice silver's surface energy. The other structures are unchecked, as are films of Sb, Bi and compounds.", "properties": {"work of adhesion": {"bar": "missed, with an error in a change of 1.30 J/m² where at most 0.45 was allowed, on 4 independent changes where 8 were needed", "least_change_taken_as_resolved": "1.5 J/m²"}}}, "no_result": "A structure did not settle.", "run_times": ["search of a film's placings with PET-MAD (212 atoms): 176 s on 16 vCPUs (Intel Xeon).", "r²SCAN+rVV10 relaxation of a slab, 7 runs (212 atoms): 5,000 to 6,450 s each on 60 vCPUs (AMD EPYC).", "r²SCAN+rVV10 relaxation of a slab (168 atoms): 198 s on 16 vCPUs (Intel Xeon).", "r²SCAN+rVV10 relaxation of a slab (44 atoms): 3,681 s on 16 vCPUs (AMD EPYC)."]}